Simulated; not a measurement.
{"film": "amorphous Ga–Zn oxide (Ga:Zn = 5:1)", "defect": "one H in an oxygen vacancy", "method": "Plane-wave PAW DFT in VASP 6.6.1, with the potentials In_d, Ga_d_GW, Zn, O and H, at 450 eV, in a periodic amorphous cell of about 72 metal atoms, made self-consistent at the one k-point (¼, ¼, ¼). Each run begins with a rough one in PBEsol, which in a charged cell gives a BRMIX warning, as it starts from neutral atoms. Every run is a single point at a structure that r²SCAN relaxed in our DFT code, in a cell that a learned potential had quenched. A defect's structure is a minimum from a search about one site. It needn't be the lowest there, nor its charge the stable one. The cell has one defect for about 100 O, and a uniform background cancels any charge. Its O are matched to the perfect film's by the least movement, which also names any vacant site, and a distance from the defect is from the nearest of that site and its H. r²SCAN and LAK are meta-GGAs, and HSE06 is a screened hybrid. A shift is a core electron's binding energy, as XPS sees it, less its element's mean in the perfect cell. An initial-state shift has no hole, and is that of the depth of r²SCAN's 1s level, for the metals too. A shift with the hole comes from the cost in total energy of taking an electron from one atom's O 1s, In 3d, Ga 2p or Zn 2p shell and out of the cell, while the valence electrons relax, without spin, and the atoms and the other core electrons are held. That cost less the 1s level's depth is set against its mean over eight O, or two atoms of that metal, drawn at random from the perfect cell, and the difference is added to the initial-state shift. A defect's cell is aligned with the perfect one on the levels of the half of the atoms that lie furthest from the defect. The atoms described are any hydroxyl's O, the nearest metal to any H on metal and, where electrons are trapped, the nearby metal or pair of metals whose spheres gain most s electrons in r²SCAN. Beside an H, those must also match the metals that hold the electrons in our DFT code. If that leaves no O or no metal, the most changed one is added, which is that within 4 Å whose 1s level the defect moves most, up or down. In, Ga and Zn count as bonded to O within 2.65, 2.35 and 2.5 Å, and to H within 2.45, 2.2 and 2.25, and H to O within 1.3.", "film's_making": "The film is modelled by 8 cubic, periodic and stoichiometric cells of 174 atoms, with no surface and no hydrogen of their own. A learned potential cooled each from a melt, at 10 K/ps from 1,900 to 700 K, at no pressure. r²SCAN relaxed the cells to zero pressure, though a cube keeps a shear stress of about 1 GPa, and aged them: it put a vacancy (neutral, and +2) or a proton at each O, or a hydride beside each metal atom, relaxed, undid that and relaxed again, and kept any form that was over 0.04 eV lower with no O–O or metal–metal bond. A wider search can still find lower ones. A sputtered or ALD film isn't made so, and its structure may differ.", "known_errors": "An initial-state shift can have the wrong sign beside a defect: in our first 450 or so defects, r²SCAN's hole added 0.4 to 1.0 eV at a hydroxyl, and took 0.3 to 1.0 eV from a metal with trapped electrons, 0.2 ± 0.1 from a hydride's metal and 0.1 ± 0.2 from an O beside a vacancy. Beside a charged defect that was alone, with no free carriers, the shifts would be roughly 0.2 eV higher for each positive charge and lower for each negative one, which can be 100% of them, and that isn't added. The few drawn atoms leave the zero of the shifts with a hole unsure by about 0.04 eV, or 8% of a shift of 0.5 eV. In five defects' cells, a cutoff of 600 eV or four k-points moved r²SCAN's shifts by at most 0.01 eV, or 2% of their mean size. Between gases, such shifts were within about 5% of those of PySCF with all electrons, though each metal had only two or three gases. No larger cell was tried, and no second code has repeated a film.", "lab_check": "Against hydroxyls' measured O 1s shifts in eight crystalline hydroxides and oxyhydroxides, r²SCAN's were 14% (0.16 eV) off on average, mostly too small, which passes our bar of 25%. LAK's and HSE06's were 12% off. In amorphous InGaZnO₄, ZnGa₂O₄ and ZnAl₂O₄, seven separations of O 1s from a metal's line, less the same in that metal's own oxide, were 92% (0.23 eV) off in r²SCAN, which misses that bar, though the sources themselves scatter by 0.1 to 0.3 eV. The shifts of metal–metal bonds in GaSe and InSe had the right sign and were 33% too small, but are too few for a test. No shift at a vacancy or a hydride was checked.", "series": "XPS shifts: single H atoms in oxygen vacancies in amorphous Ga–Zn oxide (Ga:Zn = 5:1)", "cell": {"name": "cell 6, site 141", "atoms_with_no_defect": "Ga60 Zn12 O102", "side_Å": 12.78, "film's_density_g/cm³": 5.2}, "charge": "−1", "hydrogen_is": "H on metal", "metals_about_the_vacant_site_in_the_perfect_film": "Ga2Zn", "atoms_within_4_Å_of_the_defect_or_described_below,_by_their_numbers_in_this_cell,_xyz_in_Å": "the vacant site: -0.77 -1.65 -0.06; H 173: 0.00 0.00 0.00; Ga 48: -1.36 -2.82 0.83; Ga 44: -2.13 -0.81 -0.28; Zn 66: 1.40 -0.95 -0.26; Ga 14: 0.73 1.64 -0.03; O 105: 1.74 0.83 -1.46; O 72: 1.30 -2.89 -0.61; O 74: 0.13 1.83 1.76; O 149: -0.61 -2.44 2.47; O 91: 2.01 -0.50 1.72; O 108: -2.53 0.74 0.68; O 77: -0.85 -4.47 -0.05; O 170: -2.22 -0.32 -2.10; O 104: -0.68 2.74 -0.62; Ga 57: 0.11 -3.95 -1.58; O 107: -1.28 -3.22 -2.59; Ga 18: -1.16 -1.47 -3.15; Ga 10: 1.27 0.81 2.73; O 135: -3.90 -1.33 0.23; O 125: -3.03 -3.55 1.32; O 83: 2.56 2.16 0.40; O 151: 0.63 -1.18 -3.12; Ga 22: -2.50 2.34 -0.20; O 140: 3.37 -0.93 -0.51; Ga 16: 1.27 0.67 -3.26; Ga 42: -4.16 -3.12 -0.24; Ga 28: 3.67 0.92 -0.61; Ga 49: -1.13 -1.26 3.79; Ga 53: -4.03 -0.25 1.75; Ga 51: 2.53 -3.83 0.45; Zn 61: 0.64 -3.75 3.04", "about_this_form": ["A wider search in r²SCAN has since found a lower form at this site and charge.", "Its H is bonded as at charge +1, and metals nearby trap the two further electrons. Except in Ga-rich films with no In, such forms nearly always lie over their site's form at +1 in HSE06, even with the Fermi level at the conduction edge."], "atoms": [{"line": "O 1s of atom 83", "is": "the most changed O within 4 Å", "neighbours_(and_how_many_O_each_metal_has)": "Ga at 1.82 Å (4 O), Ga at 1.95 Å (5 O), Ga at 1.96 Å (4 O)", "from_the_defect_Å": 3.38, "in_the_perfect_film": "Ga at 1.88 Å (4 O), Ga at 1.91 Å (4 O), Ga at 1.92 Å (4 O)", "moved_from_there_Å": 0.25, "initial-state_shift_in_r²SCAN_eV": -0.08, "of_which_the_change_from_the_perfect_film_eV": -0.87, "shift_with_the_hole_eV": {"r²SCAN": -0.1, "LAK": -0.1, "HSE06": -0.1}}, {"line": "Zn 2p of atom 66", "is": "the nearest metal to an H on metal", "neighbours": "O at 1.97, 1.98, 2.12 and 2.17 Å; H at 1.72 Å; nearest metal Ga at 2.69 Å", "from_the_defect_Å": 1.72, "in_the_perfect_film": "O at 1.99, 1.99, 2.05, 2.08 and 2.09 Å; nearest metal Ga at 3.03 Å", "moved_from_there_Å": 0.23, "initial-state_shift_in_r²SCAN_eV": 0.49, "of_which_the_change_from_the_perfect_film_eV": 0.71, "shift_with_the_hole_eV": {"r²SCAN": 0.2, "LAK": 0.16, "HSE06": 0.18}}, {"line": "Ga 2p of atom 48", "is": "a metal with a share of the trapped electrons", "neighbours": "O at 1.85, 1.89 and 1.94 Å; nearest metal Ga at 2.42 Å", "from_the_defect_Å": 1.59, "in_the_perfect_film": "O at 1.81, 1.84, 1.84 and 1.88 Å; nearest metal Zn at 3.00 Å", "moved_from_there_Å": 0.33, "s_electrons_gained_in_r²SCAN": 0.1, "initial-state_shift_in_r²SCAN_eV": 0.03, "of_which_the_change_from_the_perfect_film_eV": -0.02, "shift_with_the_hole_eV": {"r²SCAN": -0.38, "LAK": -0.42, "HSE06": -0.39}}, {"line": "Ga 2p of atom 44", "is": "a metal with a share of the trapped electrons", "neighbours": "O at 1.87, 1.89 and 1.91 Å; nearest metal Ga at 2.42 Å", "from_the_defect_Å": 1.61, "in_the_perfect_film": "O at 1.81, 1.81, 1.83 and 1.85 Å; nearest metal Ga at 2.87 Å", "moved_from_there_Å": 0.33, "s_electrons_gained_in_r²SCAN": 0.08, "initial-state_shift_in_r²SCAN_eV": -0.2, "of_which_the_change_from_the_perfect_film_eV": 0.17, "shift_with_the_hole_eV": {"r²SCAN": -0.62, "LAK": -0.68, "HSE06": -0.65}}], "other_atoms_within_4_Å": {"columns": "the atom (and its neighbours), its distance from the defect in Å, its initial-state shift in r²SCAN, and the change in that from the perfect film, in eV", "rows": ["Ga 14 (4 O and 1 H, was 4 O) 1.79 0.08 -0.10", "O 105 (Ga3Zn, was Ga2Zn) 2.42 -0.56 -0.34", "O 72 (Ga2Zn) 2.47 0.28 0.34", "O 74 (Ga2Zn) 2.54 -0.43 -0.42", "O 149 (Ga2Zn) 2.66 0.05 -0.05", "O 91 (Ga2Zn) 2.69 -0.38 -0.27", "O 108 (Ga3) 2.73 -0.44 -0.13", "O 77 (Ga3) 2.83 0.17 -0.10", "O 170 (Ga3) 2.83 0.46 -0.04", "O 104 (Ga3) 2.89 0.52 -0.01", "Ga 57 (4 O) 2.90 0.33 0.06", "O 107 (Ga3) 3.02 0.62 0.10", "Ga 18 (4 O) 3.12 0.15 0.04", "Ga 10 (4 O) 3.12 -0.52 -0.12", "O 135 (Ga3) 3.16 -0.88 -0.57", "O 125 (Ga3) 3.27 -0.24 -0.26", "O 151 (Ga3) 3.39 -0.20 0.13", "Ga 22 (4 O) 3.43 -0.29 -0.01", "O 140 (Ga2Zn) 3.53 -0.66 -0.37", "Ga 16 (5 O) 3.57 -0.29 -0.11", "Ga 42 (5 O) 3.70 -0.27 -0.15", "Ga 28 (5 O, was 4 O) 3.84 -0.08 -0.32", "Ga 49 (4 O) 3.89 0.10 0.00", "Ga 53 (5 O) 3.99 -0.25 -0.26", "Ga 51 (4 O) 3.99 0.22 0.09", "Zn 61 (4 O) 4.00 0.33 -0.05"]}, "initial-state_shifts_in_r²SCAN_of_the_cell's_101_O": {"mean_change_from_the_perfect_film_of_the_15_within_4_Å_eV": -0.19, "greatest_eV": {"here": 1.21, "at_the_same_sites_in_the_perfect_film": 1.24}, "number_over_+0.8_eV": {"here": 5, "at_the_same_sites_in_the_perfect_film": 4}}, "rough_addition_to_the_shifts_beside_the_defect_if_it_were_alone,_with_no_background_or_free_carriers,_as_a_point_charge_in_the_film's_calculated_static_permittivity_eV": -0.24, "mean_seconds_for_one_hole_on_16_vCPUs,_with_the_last_two_starting_from_r²SCAN's_orbitals": {"the start in PBEsol": 268, "r²SCAN": 317, "LAK": 340, "HSE06": 2997}, "run_times": ["r²SCAN ground state, with core levels and field gradients, in VASP, 2 runs (174 atoms): 408 to 791 s each on 16 vCPUs (AMD EPYC).", "single points with a core hole in r²SCAN, then LAK, then HSE06, in VASP, 4 runs (174 atoms): 3,072 to 4,705 s each on 16 vCPUs (AMD EPYC, Intel Xeon).", "LAK ground state, with core levels and field gradients, in VASP (174 atoms): 530 s on 16 vCPUs (Intel Xeon).", "HSE06 ground state, with core levels and field gradients, in VASP (174 atoms): 3,807 s on 16 vCPUs (AMD EPYC)."]}